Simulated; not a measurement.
{"formula": "YMn4Si2", "space_group": "Cmmm", "property": "plasma frequency and Fermi velocity", "method": {"name": "r²SCAN", "program": "The DFT code and BoltzTraP2 26.3.1", "known_error": "In our tests on 28 metals, its plasma frequencies missed the measured ones by 13% in the median and were mostly too high, most of all in the magnets Fe and FeSn, at 1.7 and 2.6 times the measured."}, "notes": ["BoltzTraP2 interpolated the bands from 456 irreducible k-points. The sums over the Fermi surface are at 300 K, without spin–orbit coupling. The plasma frequency is Drude's, unscreened. All electrons are taken to have one mean free path λ, which isn't calculated. Correlations that make electrons heavier are left out.", "These are the figures of the magnetic order that is given, and can change much with that order.", "The remaining notes are on the crystal's structure and ground state.", "r²SCAN can give a metal moments that are too large, or that the real one lacks, and can choose the wrong order.", "r²SCAN's large moments on Mn made several metals' volumes over 5% too large in our tests."], "structure": {"cell": {"a": 3.895, "b": 14.029, "c": 3.99}, "sites": [["Y", "2a", 0, 0, 0], ["Mn", "4i", 0, 0.3134, 0], ["Mn", "4j", 0, 0.1883, 0.5], ["Si", "4j", 0, 0.4143, 0.5]], "relaxed_in": "r²SCAN", "starting_structure": "a calculated one, made by putting other elements into a structure from the Materials Project or the Crystallography Open Database and relaxing it with the learned potential PET-OMat"}, "values": {"plasma_frequency_eV": 1.97, "rms_fermi_velocity_1e5_m_per_s": 2.72, "resistivity_times_mean_free_path_1e-16_ohm_m2": 36.5, "lowest_plasma_frequency_eV": 0.86, "highest_plasma_frequency_eV": 2.57, "resistivity_times_mean_free_path_along_best_axis_1e-16_ohm_m2": 21.0, "resistivity_times_mean_free_path_along_worst_axis_1e-16_ohm_m2": 204}, "ground_state": {"method": "r²SCAN", "program": "dft", "energy_above_hull_meV_per_atom": 52, "magnetic_order": "antiferromagnetic"}, "notes_on_the_results": {"notes": ["The plasma frequency is 2.57 eV along a, 2.08 along c and 0.86 along b, with a root mean square of 1.97. On their own k-mesh, these sums have 0.31 states per eV and atom at the Fermi level.", "The resistivity times λ is 21.0 × 10⁻¹⁶ Ω m² along a, 33.5 along c and 204 along b, with a harmonic mean of 36.5.", "The remaining notes are on the crystal's structure and ground state.", "The crystal lies 52 meV per atom above another structure of this formula, one built by analogy with a form of YRe₄Si₂, in space group P4_2/mnm."]}, "run_times": {"this_property": ["r²SCAN single point with band energies, 5 runs (14 atoms, 486 k-points, spin-polarised): from 32 s (bands at 78 k-points) to 1.8 min (bands at 456 k-points) on 16 vCPUs (AMD EPYC), summing to 4.8 min.", "BoltzTraP2, band interpolation and Boltzmann transport, 3 runs (14 atoms, 18 bands): from 3 s (78 irreducible k-points) to 4 s (456 irreducible k-points) on 4 vCPUs (Intel Xeon), summing to 11 s.", "Together these used 77 vCPU-minutes."]}}